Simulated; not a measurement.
{"formula": "La4BiSb2P", "space_group": "P2/m", "property": "plasma frequency and Fermi velocity", "method": {"name": "r²SCAN+rVV10", "program": "The DFT code and BoltzTraP2 26.3.1", "known_error": "In our tests on 28 metals, its plasma frequencies missed the measured ones by 13% in the median and were mostly too high, most of all in the magnets Fe and FeSn, at 1.7 and 2.6 times the measured."}, "notes": ["BoltzTraP2 interpolated the bands from 1616 irreducible k-points. The sums over the Fermi surface are at 300 K, without spin–orbit coupling. The plasma frequency is Drude's, unscreened. All electrons are taken to have one mean free path λ, which isn't calculated. Correlations that make electrons heavier are left out."], "caution": "Some of these results are doubtful; see the notes after them.", "values": {"plasma_frequency_eV": 0.86, "rms_fermi_velocity_1e5_m_per_s": 3.6, "resistivity_times_mean_free_path_1e-16_ohm_m2": 258, "lowest_plasma_frequency_eV": 0.79, "highest_plasma_frequency_eV": 0.96, "resistivity_times_mean_free_path_along_best_axis_1e-16_ohm_m2": 211, "resistivity_times_mean_free_path_along_worst_axis_1e-16_ohm_m2": 306}, "structure": {"cell": {"a": 7.883, "b": 4.543, "c": 7.898, "beta": 109.38}, "sites": [["La", "2m", 0.2379, 0, 0.7354], ["La", "2n", 0.2453, 0.5, 0.26], ["Bi", "1a", 0, 0, 0], ["Sb", "1e", 0.5, 0.5, 0], ["Sb", "1g", 0.5, 0, 0.5], ["P", "1f", 0, 0.5, 0.5]], "relaxed_in": "r²SCAN+rVV10", "starting_structure": "a calculated one from the Alexandria database"}, "ground_state": {"method": "r²SCAN+rVV10", "program": "dft", "energy_above_hull_meV_per_atom": 45, "magnetic_order": "none"}, "notes_on_the_results": {"notes": ["The plasma frequency is 0.96 eV at 2° from [10−1], 0.82 along b and 0.79 at 2° from [101], with a root mean square of 0.86. On their own k-mesh, these sums have 0.073 states per eV and atom at the Fermi level.", "The resistivity times λ is 211 × 10⁻¹⁶ Ω m² along [10−1], 275 along b and 306 along [101], with a harmonic mean of 258.", "In this method it has few carriers, whose number rests on a slight overlap of the bands, so these figures are only rough.", "The remaining notes are on the crystal's structure and ground state.", "Spin–orbit coupling takes the ground state's density of states at the Fermi level from 0.07 to 0.09 per eV per atom."]}, "run_times": {"this_property": ["r²SCAN+rVV10 single point with band energies, 7 runs (8 atoms, 168 k-points): from 12 s (bands at 78 k-points) to 45 s (bands at 1,616 k-points) on 16 vCPUs (AMD EPYC), summing to 2.5 min.", "BoltzTraP2, band interpolation and Boltzmann transport, 4 runs (8 atoms, 6 bands): from 3 s (78 irreducible k-points) to 15 s (1,616 irreducible k-points) on 4 vCPUs (AMD EPYC), summing to 27 s.", "Together these used 42 vCPU-minutes."]}}